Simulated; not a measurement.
{"formula": "Ge(SeO3)2", "space_group": "P2_1/c", "property": "infrared spectrum", "method": {"name": "r²SCAN, from the harmonic vibrations at Γ and the Born charges", "program": "dft", "known_error": "In our tests of r²SCAN on 200 measured infrared and Raman lines of 41 crystals, half of the frequencies were within 1.6% and nine in ten within 7%, soft ones worst, but no intensity was compared with a measurement."}, "notes": ["By symmetry, the optical modes are 12Ag + 12Bg, seen in Raman spectra alone; and 14Au + 13Bu, seen in infrared spectra alone.", "The lines are at their harmonic, transverse frequencies. Stability away from Γ wasn't calculated. Only some are described one by one, mostly the strongest. Intensities are areas, averaged over directions and for a mole of the formula as it's written. A relative one has the largest as 100, and is null where symmetry forbids the line. Brackets give the direction of the field that is absorbed. Only the main shares of the kinetic energy are given. A line with no motion named may still stretch bonds.", "The remaining notes are on the crystal's structure and ground state.", "The gap in r²SCAN is typically 20 to 30% too narrow, by our tests."], "values": {"infrared_active_lines": 27, "strongest_line_cm-1": 685, "its_intensity_km_per_mol": 1544, "total_intensity_km_per_mol": 6058, "highest_polar_longitudinal_frequency_cm-1": 850, "lines": [{"frequency_cm-1": 79, "symmetry": "Ag", "relative_intensity": null, "raman_active": true, "kinetic_energy": "Se 61%, O 39%"}, {"frequency_cm-1": 298, "symmetry": "Bu (⊥ b)", "relative_intensity": 54, "raman_active": false, "kinetic_energy": "Ge 50%, O 50%"}, {"frequency_cm-1": 507, "symmetry": "Au (∥ b)", "relative_intensity": 24, "raman_active": false, "kinetic_energy": "O 75%, Ge 18%"}, {"frequency_cm-1": 517, "symmetry": "Bu (⊥ b)", "relative_intensity": 22, "raman_active": false, "kinetic_energy": "O 78%"}, {"frequency_cm-1": 583, "symmetry": "Au (∥ b)", "relative_intensity": 25, "raman_active": false, "kinetic_energy": "O 73%"}, {"frequency_cm-1": 594, "symmetry": "Bu (⊥ b)", "relative_intensity": 19, "raman_active": false, "kinetic_energy": "O 72%"}, {"frequency_cm-1": 685, "symmetry": "Bu (⊥ b)", "relative_intensity": 100, "raman_active": false, "kinetic_energy": "O 88%", "motion": "stretches Se–O"}, {"frequency_cm-1": 729, "symmetry": "Bu (⊥ b)", "relative_intensity": 53, "raman_active": false, "kinetic_energy": "O 88%", "motion": "stretches Se–O"}, {"frequency_cm-1": 729, "symmetry": "Au (∥ b)", "relative_intensity": 40, "raman_active": false, "kinetic_energy": "O 89%", "motion": "stretches Se–O"}, {"frequency_cm-1": 856, "symmetry": "Ag", "relative_intensity": null, "raman_active": true, "kinetic_energy": "O 94%", "motion": "stretches Se–O"}], "all_absorbing_lines_cm-1": [92, 145, 151, 163, 208, 228, 237, 241, 252, 276, 287, 297, 298, 327, 352, 507, 512, 517, 535, 583, 594, 685, 694, 729, 729, 842, 850], "their_relative_intensities": [0, 1, 1, 0, 1, 2, 1, 1, 5, 1, 1, 10, 54, 18, 3, 24, 3, 22, 0, 25, 19, 100, 2, 53, 40, 2, 0]}, "structure": {"cell": {"a": 5.067, "b": 6.88, "c": 8.831, "beta": 124.12}, "sites": [["Ge", "2a", 0, 0, 0], ["Se", "4e", 0.3103, 0.1727, 0.7964], ["O", "4e", 0.1951, 0.0891, 0.242], ["O", "4e", 0.2883, 0.7127, 0.5873], ["O", "4e", 0.284, 0.1605, 0.9829]], "relaxed_in": "r²SCAN", "starting_structure": "a calculated one from the Materials Project"}, "ground_state": {"method": "r²SCAN", "program": "dft", "energy_above_hull_meV_per_atom": 0, "magnetic_order": "none"}, "notes_on_the_results": {"notes": ["The Born charges, as means over directions and each element's atoms, are 4.52 for Ge, 2.95 for Se and −1.74 for O."]}, "run_times": {"this_property": ["r²SCAN DFPT Γ-point phonons, permittivity and Born charges with their ground state (18 atoms, 40 k-points): 4.3 min on 16 vCPUs (AMD EPYC)."]}}